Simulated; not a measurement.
{"formula": "V2Se9", "space_group": "C2/c", "property": "vacancy", "of": {"defect": "V vacancy", "charge": 0}, "method": {"name": "r²SCAN+rVV10 supercell, relaxed in a fixed cell", "program": "dft", "known_error": "In 25 pure metals the vacancy's energy was 0.3 eV from the measured one on average and up to 1.1 eV off, and five vacancies other than O's in compounds with a gap were 0.2 to 1.1 eV too low; no alloy or metallic compound was checked, and of magnetic compounds only two oxides, whose O vacancies were 0.3 and 0.9 eV too high."}, "notes": ["It is in an antiferromagnetic supercell of 88 atoms that repeats every 12.9 Å.", "In the compound the chemical potential of V is at most its element's, and wherever it is lower, the vacancy costs less by as much.", "Only the neutral defect was calculated, though in a crystal with a gap a charged one may cost less.", "The remaining notes are on the crystal's structure and ground state.", "Without a U, the gap in r²SCAN+rVV10 of a compound with moments on an open d shell can be several times too narrow.", "r²SCAN+rVV10 can choose the wrong magnetic order, or give one to a crystal that really has none."], "structure": {"cell": {"a": 10.705, "b": 12.461, "c": 8.146, "beta": 94.73}, "sites": [["V", "8f", 0.126, 0.2328, 0.4117], ["Se", "4e", 0, 0.0852, 0.25], ["Se", "8f", 0.0599, 0.1512, 0.9609], ["Se", "8f", 0.1011, 0.3109, 0.1093], ["Se", "8f", 0.1658, 0.341, 0.676], ["Se", "8f", 0.2396, 0.4139, 0.4441]], "relaxed_in": "r²SCAN+rVV10", "starting_structure": "a guess, made by putting other elements into another crystal's structure, and relaxing or resizing it with learned potentials"}, "values": {"formation_energy_with_its_atom_put_in_its_element_eV": 4.42, "the_same_with_no_atom_moved_eV": 5.15, "element_as": "bcc V (space group Im-3m)", "change_of_net_moment_muB": 1.0}, "ground_state": {"method": "r²SCAN+rVV10", "program": "dft", "energy_above_hull_meV_per_atom": 0, "magnetic_order": "antiferromagnetic"}, "notes_on_the_results": {"notes": ["A magnetic order or a slight distortion makes its V atoms unlike, and this is the cheapest that was calculated.", "Relaxing moves the nearest atoms: 8 Se by between 0.43 Å inwards and 0.24 Å outwards; 1 V by 0.03 Å outwards. The distances that shorten by 0.4 Å or more, to under 3.6 Å, are 2 Se–Se from 3.49 to 2.88 Å.", "The crystal's gap in r²SCAN+rVV10 is 0.89 eV, and the vacancy leaves 4.0 empty states in it, about 0.6 eV above the valence band.", "A learned potential (PET-OMat) gave DFT its first guesses. It also pushed the atoms around this vacancy to look for other minima, and the lowest that it reached in that way led DFT to the form that counts. Such a search can miss a still lower one. From the undistorted crystal, DFT reached the same energy. 20 further starting structures for DFT had a new bond or two between the vacancy's anions, or one anion moved into the empty site. Those gave no clearly lower form. Also relaxed: another V from a pushed guess, at the same energy (its largest move is Se's 0.51 Å and its shortest new contact is Se–Se at 2.86 Å); V from a starting structure with an anion in the empty site, 0.05 eV higher (its largest move is Se's 3.83 Å and its shortest new contact is Se–Se at 2.36 Å); another V from a starting structure with an anion in the empty site, 0.05 eV higher (its largest move is Se's 3.83 Å and its shortest new contact is Se–Se at 2.37 Å); another V from its first guess, 0.08 eV higher; V from its first guess, 0.08 eV higher; V from a starting structure with bonded anions, 0.16 eV higher; another V from a starting structure with bonded anions, 0.16 eV higher; V from a starting structure with bonded anions, 0.19 eV higher; another V from a starting structure with bonded anions, 0.19 eV higher; another V from a starting structure with an anion in the empty site, 0.27 eV higher; V from a starting structure with an anion in the empty site, 0.31 eV higher; another V from a starting structure with an anion in the empty site, 0.35 eV higher; and 5 more.", "The remaining notes are on the crystal's structure and ground state.", "The crystal's relaxation began in space group P-1 with 22 atoms in the primitive cell, and ended within 0.03 Å of the higher symmetry of space group C2/c."]}, "run_times": {"this_property": ["The learned potential PET-OMat, relaxations of a supercell with a vacancy (87 atoms, 2 defect positions): 82 s on 16 vCPUs (Intel Xeon).", "r²SCAN+rVV10 relaxation in a fixed cell, 27 runs (8 k-points, spin-polarised): from 7.1 min (87 atoms, 10 steps) to 40 min (87 atoms, 20 steps) on 16 vCPUs, summing to 6.2 h.", "r²SCAN+rVV10 single point, 11 runs (spin-polarised): from 28 s (44 atoms, 16 k-points) to 12 min (87 atoms, 3×3×3 k-mesh) on 16 vCPUs, summing to 68 min.", "Together these used 118 vCPU-hours.", "Its runs, timed or not, include those on the perfect crystal, but not any shared ones behind its element's energy."]}}